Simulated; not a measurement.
{"formula": "Cs2Cu3VF12", "space_group": "Cm", "property": "magnetic ground state among collinear orders", "method": {"name": "r²SCAN+U (U = 3 eV on Cu and 1 eV on V)", "program": "dft", "known_error": "On oxides and halides with a U in our tests, it told rightly whether a magnet has a net moment or is an antiferromagnet in 158 of 184, missed measured ordered moments by 0.3 μB on average, and gave an order to 10 of 11 that really have none. Its competing phases and elements may have used any of our builds. Put on one zero, their energies agreed within 0.13 meV per atom in nine of ten, but about one magnetic run in fifty ended in another state."}, "notes": ["The moments are spins alone, and a site's is that within a sphere whose radius is about 0.4 of its atom's shortest bond.", "A label such as Cu1 counts that element's sites, in the structure's order.", "In our tests on five chlorides and bromides, the gap in r²SCAN with a U was up to 1.5 eV too narrow. We have tested no fluoride, whose gap may be several eV too narrow.", "With a U, an order of the d orbitals can distort a crystal far more than it really does."], "caution": "Some of these results are doubtful; see the notes after them.", "structure": {"cell": {"a": 12.258, "b": 7.074, "c": 7.74, "beta": 122.16}, "sites": [["Cs", "2a", 0, 0, 0], ["Cs", "2a", 0.2275, 0, 0.6766], ["Cu", "2a", 0.6124, 0, 0.3381], ["Cu", "4b", 0.363, 0.2506, 0.3384], ["V", "2a", 0.613, 0, 0.8383], ["F", "2a", 0.2964, 0, 0.278], ["F", "2a", 0.5394, 0, 0.9962], ["F", "2a", 0.6866, 0, 0.6801], ["F", "2a", 0.9326, 0, 0.4032], ["F", "4b", 0.2268, 0.3116, 0.9949], ["F", "4b", 0.2354, 0.3049, 0.3996], ["F", "4b", 0.49, 0.1964, 0.2747], ["F", "4b", 0.4993, 0.1883, 0.6818]], "relaxed_in": "r²SCAN+U (U = 3 eV on Cu and 1 eV on V)", "starting_structure": "a calculated one from the Alexandria database"}, "values": {"magnetic_order": "antiferromagnetic", "kind_of_order_is_decided_in_this_method": false, "net_moment_μB_per_formula_unit": 0.0, "site_moments_μB": {"Cu1": [0.8, -0.8], "Cu2": [0.8, -0.8], "V": [0.79, -0.79], "F7": [0.09, -0.09, 0.0], "F4": [0.09, -0.09]}, "list_of_orders": [{"order": "spins opposed in 2/3 of the Cu–Cu pairs at 3.54 Å, 2/3 of the Cu–V pairs at 3.86 Å, 2/3 of the Cu–Cu pairs at 6.12 Å, half of the Cu–V pairs at 6.31 Å and all at 6.33 Å", "energy_meV_per_magnetic_atom": -15.1}, {"order": "spins opposed in 2/3 of the Cu–Cu pairs at 3.54 Å, 1/3 of the Cu–V pairs at 3.86 Å, 2/3 of the Cu–Cu pairs at 6.12 Å, 1/4 of the Cu–V pairs at 6.31 Å and half at 6.33 Å", "energy_meV_per_magnetic_atom": -14.8}, {"order": "spins opposed in 2/3 of the Cu–Cu pairs at 3.54 Å, 2/3 of the Cu–V pairs at 3.86 Å, 2/3 of the Cu–Cu pairs at 6.12 Å, 3/4 of the Cu–V pairs at 6.31 Å and half at 6.33 Å", "energy_meV_per_magnetic_atom": -14.7}, {"order": "the ground state's order (spins opposed in 2/3 of the Cu–Cu pairs at 3.54 Å, half of the Cu–V pairs at 3.86 Å, 1/3 of the Cu–Cu pairs at 6.12 Å, 3/8 of the Cu–V pairs at 6.31 Å and 3/4 at 6.33 Å)", "energy_meV_per_magnetic_atom": -14.6}, {"order": "Cu opposed to V (spins opposed in none of the Cu–Cu pairs at 3.54 Å, all of the Cu–V pairs at 3.86 Å, none of the Cu–Cu pairs at 6.12 Å, all of the Cu–V pairs at 6.31 Å and all at 6.33 Å)", "energy_meV_per_magnetic_atom": -0.8}, {"order": "parallel spins", "energy_meV_per_magnetic_atom": 0}]}, "ground_state": {"method": "r²SCAN+U", "program": "dft", "energy_above_hull_meV_per_atom": 0}, "notes_on_the_results": {"notes": ["By their coarse meshes of k-points, the list's energies can be several meV off.", "The crystal's structure is within 0.1 Å of space group R-3m.", "The crystal's relaxation began in space group R-3m with 18 atoms in the primitive cell, and didn't keep that symmetry.", "The magnetic order is undecided, since the lowest states are too close to rank with confidence. One of them has a net moment of 2.0 μB per formula unit, and the values are for another. Spins are opposed in 3/4 of the Cu1–Cu2 pairs at 3.54 Å and in all of the Cu2–Cu2 pairs at 3.55 Å.", "This is the lowest state found from 16 collinear starts. The list's distances and energies, per Cu or V atom, are from rougher runs with fewer k-points, on the structure relaxed from parallel spins. With the two compared states relaxed and with the full k-points, this state lies 15.4 meV per Cu or V atom below parallel spins. The order that is lowest in the list ends 0.3 meV per Cu or V atom above this one. The list leaves out further states, from −14.5 up.", "The electrons with a U may settle in several states, and this is the lowest that a search found in this cell. The orbitals with a U have less symmetry than the starting structure, and the atoms were free to follow. A run that starts from free atoms' orbitals, with high parallel spins, ends instead in a metal. That lies 21 meV per atom above the lowest state that a search of the orbitals finds, with both on a starting guess that a learned potential had relaxed and DFT hadn't."]}}